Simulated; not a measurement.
{"formula": "Na3Ho3SnS8", "space_group": "R-3m", "property": "effective masses", "method": {"name": "r²SCAN without spin–orbit coupling or phonons, as the bare bands' conductivity masses, averaged over each edge's carriers at 300 K", "program": "Our DFT code and BoltzTraP2 26.3.1", "known_error": "We have no test with 4f electrons in the core, and in our tests against HSE06 with spin–orbit coupling, r²SCAN's mean masses were 8% off for the electrons of 12 semiconductors and 13% off for the holes of nine, which were mostly too light."}, "notes": ["A carrier's mass is the harmonic mean over directions.", "The distance to the next band is the least at one k-point, among the states within 0.1 eV of the edge.", "Spin–orbit coupling on its heavy atoms can change the masses markedly.", "Real 4f levels, which are left out, can lie within the gap, and then take the place of a band edge.", "Spin–orbit coupling splits a degenerate valence top, and can make the holes' density-of-states mass lighter.", "The remaining notes are on the crystal's structure and ground state.", "Ho is calculated as trivalent, with its 4f electrons held in the core, so their moment and levels are left out. Its PAW file is pslibrary's, regenerated with an added f projector that was set by agreement with VASP.", "The gap in r²SCAN is typically 20 to 30% too narrow, by our tests.", "The ground state's values with spin–orbit coupling are our DFT code's without it, plus the changes that VASP finds in r²SCAN, since our DFT code can't add it with our PAW files that hold 4f electrons in the core."], "values": {"electron_mass_mₑ": 0.36, "electron_masses_by_direction_mₑ": {"in the ab plane": 0.27, "along c": 1.2}, "electron_density_of_states_mass_mₑ": 0.42, "effective_density_of_conduction_states_at_300_K_per_cm3": 6.8e+18, "conduction_bottom_at": "Γ", "distance_to_the_next_conduction_band_eV": 1.85, "hole_mass_mₑ": 1.0, "hole_masses_by_direction_mₑ": {"in the ab plane": 0.72, "along c": 6.6}, "hole_density_of_states_mass_mₑ": 2.3, "effective_density_of_valence_states_at_300_K_per_cm3": 8.7e+19, "valence_top_at": "Γ", "distance_to_the_next_valence_band_eV": 0.0}, "structure": {"cell": {"a": 7.809, "c": 20.034}, "sites": [["Na", "9d", 0.5, 0, 0.5], ["Ho", "9e", 0.5, 0, 0], ["Sn", "3a", 0, 0, 0], ["S", "6c", 0, 0, 0.2584], ["S", "18h", 0.1585, 0.8415, 0.0734]], "relaxed_in": "r²SCAN", "starting_structure": "a calculated one from the Alexandria database"}, "ground_state": {"method": "r²SCAN", "program": "our DFT code", "energy_above_hull_meV_per_atom": 20, "magnetic_order_without_4f_moments": "none"}, "notes_on_the_results": {"notes": ["Two bands meet at the valence top, to within 5 meV."]}, "run_times": {"this_property": ["Our DFT code, r²SCAN single point with band energies (15 atoms, 3×3×3 k-mesh, bands at 24 k-points): 9 s on 4 vCPUs (AMD EPYC).", "Our DFT code, r²SCAN single point with band energies, 5 runs (15 atoms, 3×3×3 k-mesh): from 6 s (bands at 166 k-points) to 13 s (bands at 320 k-points) on 16 vCPUs (AMD EPYC), summing to 45 s.", "BoltzTraP2, band interpolation and Boltzmann transport (15 atoms, 6 bands, 395 irreducible k-points): 10 s on 4 vCPUs (AMD EPYC).", "Together these used 13 vCPU-minutes."]}}